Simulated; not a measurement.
{"formula": "Sc3Zr3In2", "space_group": "Pmmm", "property": "magnetic moments under pressure", "method": {"name": "r²SCAN, from cells of slightly less and more volume with the shape and atoms relaxed, at 0 K", "program": "dft", "known_error": "In our tests of r²SCAN on three strongly magnetic metals, the net moment's fall with pressure was within 12% of the measured one in two of them, but three times too small in YFe₂, and in 29 crystals whose d ln m/d ln V was 1 or more, another meta-GGA found no magnetic order in half, and typically differed by a factor of two in the rest."}, "notes": ["The remaining notes are on the crystal's structure and ground state.", "r²SCAN can give a metal moments that are too large, or that the real one lacks, and can choose the wrong order."], "caution": "The crystal's structure or ground state is in some doubt; see the notes after the results.", "structure": {"cell": {"a": 4.492, "b": 4.458, "c": 9.064}, "sites": [["Sc", "1a", 0, 0, 0], ["Sc", "2r", 0, 0.5, 0.2537], ["Zr", "1c", 0, 0, 0.5], ["Zr", "1f", 0.5, 0.5, 0], ["Zr", "1h", 0.5, 0.5, 0.5], ["In", "2s", 0.5, 0, 0.2493]], "relaxed_in": "r²SCAN", "starting_structure": "a calculated one from the Alexandria database"}, "values": {"log_moment_slope_with_log_volume": 2.02, "hydrostatic_bulk_modulus_GPa": 78.2}, "ground_state": {"method": "r²SCAN", "program": "dft", "energy_above_hull_meV_per_atom": 44, "magnetic_order": "antiferromagnetic"}, "notes_on_the_results": {"notes": ["With 2% less and more volume (steps of 0.02 in ln V), and the shape and atoms relaxed, in the same magnetic order, the pressure changes by +1.62 and −1.51 GPa, which is a bulk modulus of 78.2 GPa. Each 1% of volume changes a by 0.34%, b by 0.35% and c by 0.31%.", "The integral of the spin density's size, which is 0.44 μB per atom, changes by −4.20% when squeezed and by +3.87% when stretched, so d ln m/d ln V is 2.02.", "The remaining notes are on the crystal's structure and ground state.", "In its magnetic order, a distortion shifts atoms by up to 0.01 Å, which is averaged out in the structure that is given."]}, "run_times": {"this_property": ["r²SCAN relaxation in a fixed cell, 6 runs (16 atoms, 256 k-points, spin-polarised): from 61 s (1 step) to 2.3 min (4 steps) on 16 vCPUs (AMD EPYC), summing to 11 min."]}}